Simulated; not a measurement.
{"material": "KNbO₃/LaAl₀.₂₅Sc₀.₇₅O₃ on SrHfO₃(001)", "family": "junctions of perovskite oxides", "design": {"substrate": "SrHfO3", "face": "001", "first": "KNbO3", "second": "LaAl0.25Sc0.75O3"}, "junction": "KNbO₃/LaAl₀.₂₅Sc₀.₇₅O₃ on SrHfO₃(001)", "structure": "perovskite", "substrate": "SrHfO₃", "face": "(001)", "method": {"program": "dft", "version": "0.2.0 for most permittivities and relaxations of superlattices", "settings": "PAW at 520 eV. Each layer is relaxed in r²SCAN as a strained bulk crystal. Its band edges are those of a dielectric-dependent hybrid, which is PBE0 with its share of exact exchange set once to the inverse of the layer's electronic permittivity in r²SCAN. r²SCAN adds the shifts from a finer k-mesh and from spin–orbit coupling. The potentials at the atoms of an r²SCAN superlattice line up the two layers, whose middles are held while the interfaces relax, and the barriers are the mean of its two interfaces'."}, "check_against_measurements": {"summary": "The barrier for holes was compared with five measured junctions (Schafranek et al., 2011; Treske et al., 2015; Baniecki et al., 2017; Kim et al., 2019; Hoffmann et al., 2026), which are too few for a verdict. Two of the five are photoemission values that their authors think 0.3 and 0.4 eV too small, and two more junctions were left out since laboratories disagree. Its mean error was 0.58 eV in a value, more than the measured values' mean size of 0.34 eV, and 0.43 eV in a change between two junctions, which beats predicting no change (0.73 eV) only through one of the five. Two barriers calculated as 1.1 eV were measured as 0.16 and 0.30 eV, and one calculated as −0.54 eV as 0.15 eV. HSE06, which hadn't been chosen beforehand, did better on the same five, with 0.37 eV in a value and 0.16 eV in a change. The barrier for electrons did worse than predicting no change, with a mean error of 1.2 eV on six junctions, whose values were derived from valence offsets and gaps, or from tunnelling fits that their authors call underestimates (Kim et al., 2017 and 2019; Cho et al., 2021). Alloys and the gaps are unchecked.", "properties": {"barrier for holes": {"bar": "missed, with too few cases, an error in a change of 0.43 eV, against a bar of 0.35 and 0.73 for predicting no change, and an error in a value of 0.58 eV, against a bar of 0.17", "least_change_taken_as_resolved": "0.75 eV"}}, "failed": {"barrier for electrons": "an error in a change of 0.83 eV, against a bar of 0.13 and 0.27 for predicting no change"}}, "warnings": "An alloy is one small ordered cell, the interfaces are undoped, and the atoms don't vibrate. Whether a layer could be grown, or would relax its strain, separate or take another structure, is untested. Each bulk layer keeps a centre of inversion, so a ferroelectric is calculated unpolarised. The superlattice's free planes can polarise. In five junctions with a titanate, barring their moves in the plane changed the r²SCAN line-up by up to 0.05 eV. Relaxed in the DFT code's r²SCAN, eleven alloys' lattice constants lay from 0.1% below to 0.8% above the interpolated ones, so an alloy's strains can be out by that much. Two B cations in equal amounts are in rock-salt order, whose gap may be far from a random alloy's. The layers share an AO plane at one interface and a BO₂ plane at the other, and the barriers are the mean of the two. Those planes leave no charge even where the cations' valences differ, so any electron gas is left out.", "definitions": "The barrier for electrons is the second layer's conduction edge less the first's, and that for holes is the first's valence edge less the second's. Of the four methods, the last is the result, and the only one that the check against measurements speaks of. The substrate only sets the lattice in the plane. Strain is positive under tension, against a lattice that in an alloy is interpolated linearly between calculated ones.", "barriers_from_the_first_layer_into_the_second_eV": {"r²SCAN": {"electrons": 2.609, "holes": 0.008}, "HSE06": {"electrons": 3.057, "holes": 0.027}, "dielectric-dependent hybrid": {"electrons": 3.133, "holes": 0.305}, "that hybrid with spin–orbit coupling": {"electrons": 3.174, "holes": 0.296}}, "calculated_alignment": "straddling (type I)", "layers": [{"material": "KNbO₃", "is_an_ordered_model_of_an_alloy": false, "strains_along_the_cell_vectors_in_the_plane_percent": [2.26, 2.26], "principal_strains_in_the_plane_percent": [2.26, 2.26], "strain_along_the_growth_percent": -0.81, "mean_bonds_A": {"Nb–O": 2.023}, "mean_B_O_B_angles_degrees": {"in the plane": 180.0, "across the plane": 180.0}, "electronic_permittivity_r2scan": 5.87, "share_of_exact_exchange": 0.17, "orbitals_of_the_edges_r2scan": {"valence": {"O 2p": 1.0}, "conduction": {"Nb 4d": 1.0}}, "gap_eV": {"r²SCAN": 1.805, "HSE06": 2.669, "dielectric-dependent hybrid": 2.751, "that hybrid with spin–orbit coupling": 2.716}, "structure_before_relaxing_A": {"symbols": ["O", "O", "O", "O", "O", "O", "O", "O", "O", "O", "O", "O", "Nb", "Nb", "Nb", "Nb", "K", "K", "K", "K"], "cell": [[5.78, 0.0, 0.0], [0.0, 5.78, 0.0], [0.0, 0.0, 7.885333]], "positions": [[1.3005, 1.5895, -0.197161], [4.1905, 1.3005, 0.197161], [1.5895, 4.4795, -0.197161], [4.4795, 4.1905, 0.197161], [0.288959, 0.0, 1.971333], [2.601041, 2.89, 1.971333], [1.3005, 1.5895, 4.139828], [4.1905, 1.3005, 3.745505], [1.5895, 4.4795, 4.139828], [4.4795, 4.1905, 3.745505], [-0.288959, 0.0, 5.914], [3.178959, 2.89, 5.914], [0.0, 0.0, 0.0], [2.89, 2.89, 0.0], [0.0, 0.0, 3.942667], [2.89, 2.89, 3.942667], [2.89, 0.0, 1.971333], [0.0, 2.89, 1.971333], [2.89, 0.0, 5.914], [0.0, 2.89, 5.914]]}, "structure_after_relaxing_A": {"symbols": ["O", "O", "O", "O", "O", "O", "O", "O", "O", "O", "O", "O", "Nb", "Nb", "Nb", "Nb", "K", "K", "K", "K"], "cell": [[5.78, 0.0, 0.0], [0.0, 5.78, 0.0], [0.0, 0.0, 7.927491]], "positions": [[1.445004, 1.444995, 7.927456], [4.335004, 1.445005, 3.5e-05], [1.444996, 4.334995, 7.927456], [4.334996, 4.335005, 3.5e-05], [4.8e-05, -1.1e-05, 1.981873], [2.889952, 2.889989, 1.981873], [1.445004, 1.444995, 3.963781], [4.335004, 1.445005, 3.96371], [1.444996, 4.334995, 3.963781], [4.334996, 4.335005, 3.96371], [5.779952, 1.1e-05, 5.945618], [2.890048, 2.890011, 5.945618], [0.0, -0.0, 0.0], [2.89, 2.89, 0.0], [0.0, -0.0, 3.963746], [2.89, 2.89, 3.963746], [2.889981, -1.1e-05, 1.981873], [1.9e-05, 2.889989, 1.981873], [2.890019, 1.1e-05, 5.945618], [-1.9e-05, 2.890011, 5.945618]]}}, {"material": "LaAl₀.₂₅Sc₀.₇₅O₃", "is_an_ordered_model_of_an_alloy": true, "strains_along_the_cell_vectors_in_the_plane_percent": [2.48, 2.48], "principal_strains_in_the_plane_percent": [2.48, 2.48], "strain_along_the_growth_percent": -1.64, "mean_bonds_A": {"Al–O": 1.982, "Sc–O": 2.112}, "mean_B_O_B_angles_degrees": {"in the plane": 153.1, "across the plane": 149.2}, "electronic_permittivity_r2scan": 4.57, "share_of_exact_exchange": 0.219, "orbitals_of_the_edges_r2scan": {"valence": {"O 2p": 0.976, "La 5p": 0.008, "La 5d": 0.007, "La 4f": 0.005}, "conduction": {"O 2p": 0.03, "Sc 3d": 0.552, "La 5d": 0.117, "La 4f": 0.299}}, "gap_eV": {"r²SCAN": 4.422, "HSE06": 5.753, "dielectric-dependent hybrid": 6.189, "that hybrid with spin–orbit coupling": 6.186}, "structure_before_relaxing_A": {"symbols": ["O", "O", "O", "O", "O", "O", "O", "O", "O", "O", "O", "O", "Al", "Sc", "Sc", "Sc", "La", "La", "La", "La"], "cell": [[5.78, 0.0, 0.0], [0.0, 5.78, 0.0], [0.0, 0.0, 7.860503]], "positions": [[1.3005, 1.5895, -0.196492], [4.1905, 1.3005, 0.196492], [1.5895, 4.4795, -0.196492], [4.4795, 4.1905, 0.196492], [0.28903, 0.0, 1.965126], [2.60097, 2.89, 1.965126], [1.3005, 1.5895, 4.126744], [4.1905, 1.3005, 3.73376], [1.5895, 4.4795, 4.126744], [4.4795, 4.1905, 3.73376], [-0.28903, 0.0, 5.895377], [3.17903, 2.89, 5.895377], [0.0, 0.0, 0.0], [2.89, 2.89, 0.0], [0.0, 0.0, 3.930252], [2.89, 2.89, 3.930252], [2.89, 0.0, 1.965126], [0.0, 2.89, 1.965126], [2.89, 0.0, 5.895377], [0.0, 2.89, 5.895377]]}, "structure_after_relaxing_A": {"symbols": ["O", "O", "O", "O", "O", "O", "O", "O", "O", "O", "O", "O", "Al", "Sc", "Sc", "Sc", "La", "La", "La", "La"], "cell": [[5.78, 0.0, 0.0], [0.0, 5.78, 0.0], [-0.00154, -0.027597, 7.846043]], "positions": [[1.218249, 1.54865, 7.496602], [4.22747, 1.208964, 0.359092], [1.55099, 4.543439, 7.486951], [4.560211, 4.203753, 0.349441], [0.49392, 0.127517, 1.852408], [2.350074, 3.057467, 1.95194], [1.157521, 1.718135, 4.272266], [4.052477, 1.136519, 3.542291], [1.725983, 4.615884, 4.303752], [4.620939, 4.034268, 3.573776], [5.28454, -0.155114, 5.993634], [3.428386, 2.694936, 5.894103], [0.0, 0.0, -0.0], [2.89, 2.89, -0.0], [-0.00077, -0.013798, 3.923021], [2.88923, 2.876202, 3.923021], [2.921871, -0.210648, 1.918406], [-0.031481, 2.648637, 1.919705], [2.856589, 0.183051, 5.927637], [0.029942, 3.103766, 5.926338]]}}], "superlattice": {"thicknesses_A": {"KNbO₃": 21.8, "LaAl₀.₂₅Sc₀.₇₅O₃": 25.5}, "atoms_held": [1, 3, 6, 8, 11, 14, 17, 20, 23, 26, 29, 31, 34, 36, 39, 42, 45, 48, 51, 53, 56, 59, 63, 66, 70, 73, 76, 79, 82, 85, 89, 92, 95, 98, 102, 105, 108, 111, 115, 118], "structure_before_relaxing_A": {"symbols": ["O", "O", "O", "O", "O", "O", "O", "O", "O", "O", "O", "O", "O", "O", "O", "O", "O", "O", "O", "O", "O", "O", "O", "O", "O", "O", "O", "O", "O", "O", "O", "O", "O", "Nb", "Nb", "Nb", "Nb", "Nb", "Nb", "Nb", "Nb", "Nb", "Nb", "Nb", "K", "K", "K", "K", "K", "K", "K", "K", "K", "K", "K", "O", "O", "O", "O", "O", "O", "O", "O", "O", "O", "O", "O", "O", "O", "O", "O", "O", "O", "O", "O", "O", "O", "O", "O", "O", "O", "O", "O", "O", "O", "O", "O", "O", "O", "O", "O", "O", "O", "O", "Al", "Al", "Al", "Sc", "Sc", "Sc", "Sc", "Sc", "Sc", "Sc", "Sc", "Sc", "Sc", "La", "La", "La", "La", "La", "La", "La", "La", "La", "La", "La", "La", "La"], "cell": [[5.78, 0.0, 0.0], [0.0, 5.78, 0.0], [-0.005005, -0.08969, 47.30024]], "positions": [[1.439999, 1.355305, 47.300205], [1.445004, 1.444995, 7.927456], [1.445004, 1.444995, 15.854947], [4.335004, 1.445005, 7.927526], [4.335004, 1.445005, 15.855017], [1.439991, 4.245305, 47.300205], [1.444996, 4.334995, 7.927456], [1.444996, 4.334995, 15.854947], [4.334996, 4.335005, 7.927526], [4.334996, 4.335005, 15.855017], [4.8e-05, -1.1e-05, 1.981873], [4.8e-05, -1.1e-05, 9.909364], [4.8e-05, -1.1e-05, 17.836855], [2.889952, 2.889989, 1.981873], [2.889952, 2.889989, 9.909364], [2.889952, 2.889989, 17.836855], [1.445004, 1.444995, 3.963781], [1.445004, 1.444995, 11.891272], [1.445004, 1.444995, 19.818763], [4.335004, 1.445005, 3.96371], [4.335004, 1.445005, 11.891201], [4.335004, 1.445005, 19.818692], [1.444996, 4.334995, 3.963781], [1.444996, 4.334995, 11.891272], [1.444996, 4.334995, 19.818763], [4.334996, 4.335005, 3.96371], [4.334996, 4.335005, 11.891201], [4.334996, 4.335005, 19.818692], [-4.8e-05, 1.1e-05, 5.945618], [-4.8e-05, 1.1e-05, 13.873109], [2.890048, 2.890011, 5.945618], [2.890048, 2.890011, 13.873109], [2.890048, 2.890011, 21.8006], [0.0, 0.0, -0.0], [0.0, 0.0, 7.927491], [0.0, 0.0, 15.854982], [2.89, 2.89, 7.927491], [2.89, 2.89, 15.854982], [0.0, 0.0, 3.963746], [0.0, 0.0, 11.891237], [0.0, 0.0, 19.818728], [2.89, 2.89, 3.963746], [2.89, 2.89, 11.891237], [2.89, 2.89, 19.818728], [2.889981, -1.1e-05, 1.981873], [2.889981, -1.1e-05, 9.909364], [2.889981, -1.1e-05, 17.836855], [1.9e-05, 2.889989, 1.981873], [1.9e-05, 2.889989, 9.909364], [1.9e-05, 2.889989, 17.836855], [2.890019, 1.1e-05, 5.945618], [2.890019, 1.1e-05, 13.873109], [-1.9e-05, 2.890011, 5.945618], [-1.9e-05, 2.890011, 13.873109], [-1.9e-05, 2.890011, 21.8006], [1.219404, 1.569348, 23.41267], [1.217864, 1.541751, 31.258713], [1.216324, 1.514154, 39.104756], [4.227085, 1.202065, 24.121203], [4.225545, 1.174468, 31.967246], [4.224005, 1.146871, 39.813289], [4.22747, 1.208964, 0.359092], [1.552145, 4.564137, 23.403019], [1.550605, 4.53654, 31.249062], [1.549065, 4.508943, 39.095105], [4.559826, 4.196854, 24.111552], [4.558286, 4.169257, 31.957595], [4.556746, 4.14166, 39.803638], [4.560211, 4.203753, 0.349441], [0.493535, 0.120618, 25.614519], [0.491995, 0.093021, 33.460562], [0.490455, 0.065424, 41.306605], [2.349689, 3.050568, 25.714051], [2.348149, 3.022971, 33.560094], [2.346609, 2.995374, 41.406137], [1.157136, 1.711236, 28.034377], [1.155596, 1.683639, 35.88042], [1.154056, 1.656042, 43.726463], [4.052092, 1.12962, 27.304402], [4.050552, 1.102023, 35.150445], [4.049012, 1.074426, 42.996488], [1.725598, 4.608985, 28.065863], [1.724058, 4.581388, 35.911906], [1.722518, 4.553791, 43.757949], [4.620554, 4.027369, 27.335887], [4.619014, 3.999772, 35.18193], [4.617474, 3.972175, 43.027973], [5.285695, 5.645584, 21.909702], [5.284155, 5.617987, 29.755745], [5.282615, 5.59039, 37.601788], [5.281075, 5.562793, 45.447831], [3.428001, 2.688037, 29.656214], [3.426461, 2.66044, 37.502257], [3.424921, 2.632843, 45.3483], [-0.000385, -0.006899, 23.762111], [-0.001925, -0.034496, 31.608154], [-0.003465, -0.062093, 39.454197], [2.889615, 2.883101, 23.762111], [2.888075, 2.855504, 31.608154], [2.886535, 2.827907, 39.454197], [2.89, 2.89, 0.0], [-0.001155, -0.020697, 27.685132], [-0.002695, -0.048294, 35.531175], [-0.004235, -0.075891, 43.377218], [2.888845, 2.869303, 27.685132], [2.887305, 2.841706, 35.531175], [2.885765, 2.814109, 43.377218], [2.921486, 5.562453, 25.680517], [2.919946, 5.534856, 33.52656], [2.918406, 5.507259, 41.372603], [5.748134, 2.641738, 25.681816], [5.746594, 2.614141, 33.527859], [5.745054, 2.586544, 41.373902], [2.857744, 0.203749, 21.843705], [2.856204, 0.176152, 29.689748], [2.854664, 0.148555, 37.535791], [2.853124, 0.120958, 45.381834], [0.029557, 3.096867, 29.688449], [0.028017, 3.06927, 37.534492], [0.026477, 3.041673, 45.380535]]}, "structure_after_relaxing_A": {"symbols": ["O", "O", "O", "O", "O", "O", "O", "O", "O", "O", "O", "O", "O", "O", "O", "O", "O", "O", "O", "O", "O", "O", "O", "O", "O", "O", "O", "O", "O", "O", "O", "O", "O", "Nb", "Nb", "Nb", "Nb", "Nb", "Nb", "Nb", "Nb", "Nb", "Nb", "Nb", "K", "K", "K", "K", "K", "K", "K", "K", "K", "K", "K", "O", "O", "O", "O", "O", "O", "O", "O", "O", "O", "O", "O", "O", "O", "O", "O", "O", "O", "O", "O", "O", "O", "O", "O", "O", "O", "O", "O", "O", "O", "O", "O", "O", "O", "O", "O", "O", "O", "O", "Al", "Al", "Al", "Sc", "Sc", "Sc", "Sc", "Sc", "Sc", "Sc", "Sc", "Sc", "Sc", "La", "La", "La", "La", "La", "La", "La", "La", "La", "La", "La", "La", "La"], "cell": [[5.78, 0.0, 0.0], [0.0, 5.78, 0.0], [-0.005005, -0.08969, 47.30024]], "positions": [[1.347586, 1.367521, 46.91949], [1.445004, 1.444995, 7.927456], [1.467674, 1.480338, 15.847672], [4.335004, 1.445005, 7.927526], [4.302739, 1.48558, 15.881562], [1.439145, 4.360961, 46.907673], [1.444996, 4.334995, 7.927456], [1.419841, 4.363322, 15.846367], [4.334996, 4.335005, 7.927526], [4.357759, 4.36837, 15.880983], [0.133972, 0.001429, 1.966169], [4.8e-05, -1.1e-05, 9.909364], [0.053592, -0.011546, 17.849795], [2.739719, 2.898564, 2.084968], [2.889952, 2.889989, 9.909364], [2.824988, 2.887814, 17.849862], [1.419701, 1.410586, 4.031299], [1.445004, 1.444995, 11.891272], [1.446992, 1.357132, 19.958921], [4.329596, 1.471989, 3.944208], [4.335004, 1.445005, 11.891201], [4.325636, 1.375173, 19.739846], [1.419599, 4.379237, 4.03524], [1.444996, 4.334995, 11.891272], [1.516708, 4.347603, 19.989052], [4.327707, 4.322106, 3.946857], [4.334996, 4.335005, 11.891201], [4.314506, 4.318108, 19.798148], [-0.043332, 0.003739, 5.960187], [-4.8e-05, 1.1e-05, 13.873109], [2.877475, 2.891792, 5.970237], [2.890048, 2.890011, 13.873109], [3.078391, 2.693321, 21.684423], [-0.055723, 0.047159, 0.053335], [0.0, 0.0, 7.927491], [0.003535, -0.189924, 15.878058], [2.89, 2.89, 7.927491], [2.881967, 2.705411, 15.843212], [0.203755, 0.004914, 4.019964], [0.0, 0.0, 11.891237], [-0.034104, 0.159023, 19.885924], [3.093663, 2.896174, 3.952615], [2.89, 2.89, 11.891237], [2.90464, 3.067824, 19.81295], [2.949657, 0.012562, 2.035773], [2.889981, -1.1e-05, 9.909364], [2.876157, -0.005145, 17.821503], [0.053527, 2.905952, 2.025961], [1.9e-05, 2.889989, 9.909364], [0.001383, 2.866959, 17.837255], [2.948957, 0.002726, 5.983145], [2.890019, 1.1e-05, 13.873109], [0.048793, 2.892178, 5.985715], [-1.9e-05, 2.890011, 13.873109], [0.01149, 2.97109, 21.882154], [1.432547, 1.409646, 23.571019], [1.217864, 1.541751, 31.258713], [1.218565, 1.510509, 39.09741], [4.318948, 1.269873, 23.989453], [4.225545, 1.174468, 31.967246], [4.224404, 1.153163, 39.801377], [4.36529, 1.391092, 0.066479], [1.612012, 4.586358, 23.469521], [1.550605, 4.53654, 31.249062], [1.542821, 4.503924, 39.085984], [4.505709, 4.330691, 24.024952], [4.558286, 4.169257, 31.957595], [4.545361, 4.147375, 39.794497], [4.426644, 4.351676, 0.04176], [0.451019, 0.089686, 25.636359], [0.491995, 0.093021, 33.460562], [0.479618, 0.057473, 41.268515], [2.385838, 3.080987, 25.696229], [2.348149, 3.022971, 33.560094], [2.343063, 2.998115, 41.386213], [1.159694, 1.734035, 28.000021], [1.155596, 1.683639, 35.88042], [1.109474, 1.686441, 43.667371], [4.048973, 1.140544, 27.285775], [4.050552, 1.102023, 35.150445], [4.022793, 1.054805, 42.992482], [1.74697, 4.633629, 28.0548], [1.724058, 4.581388, 35.911906], [1.766309, 4.600712, 43.686496], [4.663651, 4.006148, 27.330954], [4.619014, 3.999772, 35.18193], [4.642515, 3.933997, 43.034376], [5.531378, 5.782664, 21.799229], [5.285189, 5.623635, 29.752186], [5.282615, 5.59039, 37.601788], [5.331004, 5.611691, 45.311338], [3.427515, 2.695328, 29.650627], [3.426461, 2.66044, 37.502257], [3.337862, 2.652711, 45.32587], [0.077315, -0.025552, 23.782053], [-0.001925, -0.034496, 31.608154], [-0.008311, -0.061012, 39.432693], [2.888492, 2.922117, 23.74779], [2.888075, 2.855504, 31.608154], [2.884182, 2.827876, 39.440625], [2.890331, 2.95422, 0.042341], [-0.004636, -0.005618, 27.67445], [-0.002695, -0.048294, 35.531175], [0.011406, -0.092793, 43.29705], [2.905632, 2.89354, 27.672744], [2.887305, 2.841706, 35.531175], [2.863184, 2.809708, 43.353561], [2.899777, 5.628976, 25.641815], [2.919946, 5.534856, 33.52656], [2.910667, 5.50408, 41.347278], [5.769696, 2.686141, 25.623969], [5.746594, 2.614141, 33.527859], [5.742461, 2.586165, 41.348353], [2.881678, 0.191436, 22.002454], [2.855217, 0.186584, 29.682053], [2.854664, 0.148555, 37.535791], [2.881004, 0.093297, 45.346125], [0.035113, 3.105525, 29.666224], [0.028017, 3.06927, 37.534492], [-0.049653, 2.960061, 45.348477]]}}, "run_times": ["r²SCAN relaxation of a strained layer in the DFT code, 4 runs (20 atoms): 53 to 114 s each on 16 vCPUs (Intel Xeon).", "r²SCAN bands and permittivity of a strained layer in the DFT code, 2 runs (20 atoms): 147 to 155 s each on 16 vCPUs (Intel Xeon).", "r²SCAN, HSE06, dielectric-dependent hybrid and spin–orbit levels of a strained layer in the DFT code, 2 runs (20 atoms): 56 to 430 s each on 16 vCPUs (AMD EPYC, Intel Xeon).", "r²SCAN relaxation of the superlattice (120 atoms): 258 s on 16 vCPUs (AMD EPYC)."]}